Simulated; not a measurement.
{"formula": "Ca3Ni4Si2", "space_group": "C2/m", "property": "orbital make-up of the electronic states", "method": {"name": "r²SCAN, with Löwdin's projections of the states", "program": "our DFT code", "known_error": "In our tests on 61 crystals, our DFT code and VASP agreed within 0.05 eV on a centre and 1 point on a share nine times in ten, but another choice of orbitals often changes a share by 10 to 60% of itself, and typically moves a centre by 0.1 eV, or by 0.3 for an early metal's d and 0.7 for a metal's p."}, "notes": ["Our DFT code projects the states on free atoms' orbitals, made orthogonal by Löwdin's method, and our own script averages over energy, so counts and shares are approximate.", "A shell's centre is the mean energy of the middle 80% of its filled states, over all its element's atoms, and its marks are the means around their 10% and 90% points. Its count includes its share of the bonds, so a formally empty shell has one too.", "Energies are from the Fermi level, and states are counted down to −12 eV, or −17 for Si 3p. A shell may have gaps between its marks, so its centre is a mean and needn't be a level. Weight in a distant band can pull a mark far out, and the centre too.", "Densities of states are of both spins, and are converged to about 5%, except beside narrow peaks and in dips. Those at the Fermi level are averaged over about 0.1 eV, so beside a steep edge they take in its tail.", "The rest of the states lies in shells that aren't named, such as most elements' outer s, or in no orbital, as between the atoms. Most metals' empty p shells aren't projected on, so their neighbours' counts and shares take in part of that weight.", "The empty d shell of Ca is projected on for the shares, and not for the counts.", "The d shell of Ca is wide enough to take in part of the neighbours' states, so its weight at the Fermi level can be too high."], "structure": {"cell": {"a": 10.245, "b": 3.961, "c": 8.055, "beta": 103.2}, "sites": [["Ca", "2a", 0, 0, 0], ["Ca", "4i", 0.3808, 0, 0.6158], ["Ni", "4i", 0.0968, 0, 0.6463], ["Ni", "4i", 0.2606, 0, 0.916], ["Si", "4i", 0.3186, 0, 0.2133]], "relaxed_in": "r²SCAN", "starting_structure": "a calculated one from the Alexandria database"}, "values": {"filled_shells": {"Ni 3d": {"electrons_per_atom": 9.0, "centre_eV": -1.94, "lower_mark_eV": -3.4, "upper_mark_eV": -1.0}, "Si 3p": {"electrons_per_atom": 3.6, "centre_eV": -3.37, "lower_mark_eV": -5.3, "upper_mark_eV": -0.7}}, "states_at_the_fermi_level_per_eV_per_atom": 0.47, "mean_states_per_eV_per_atom_in_ranges_from_the_fermi_level": {"−1.5 to 0 eV": 1.03, "−0.3 to 0 eV": 0.46, "0 to 0.3 eV": 0.51, "0 to 1.5 eV": 0.55}, "shares_at_the_fermi_level_percent": {"Ni 3d": 46, "Si 3p": 20, "Ca 3d": 17, "the rest": 17}, "states_at_the_fermi_level_per_eV_per_atom_of_its_element": {"Ca 3d": 0.23, "Ni 3d": 0.49, "Si 3p": 0.42}}, "ground_state": {"method": "r²SCAN", "program": "our DFT code", "energy_above_hull_meV_per_atom": 3, "magnetic_order": "none"}, "notes_on_the_results": {"notes": ["Within 1.5 eV of the Fermi level the density of states, per eV and atom and averaged over about 0.1 eV, is highest (2.86) at the lower end of that range. Within 1.5 eV of the Fermi level it is lowest (0.40) at +0.60 eV."]}, "run_times": {"this_property": ["Our DFT code, r²SCAN single point with density of states, 2 runs (9 atoms, 500 k-points, 2,916-point k-mesh for the density of states): 30 to 45 s each on 16 vCPUs (AMD EPYC).", "Of these, the runs added for the analysis of the shells (methods run: r²SCAN) used 8.0 vCPU-minutes.", "Of these, the runs added for the analysis of the Fermi level (methods run: r²SCAN) used 12 vCPU-minutes.", "A calculation may also rest on runs that weren't added for it."]}}